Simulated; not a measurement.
{"formula": "Cs2NaCuF6", "space_group": "Fm-3m", "property": "refractive index and optical absorption", "method": {"name": "r²SCAN by independent particles, moved to HSE06's gap, without excitons, local fields, phonons or spin–orbit coupling", "program": "dft", "known_error": "We have no test on magnets, and in our tests on 54 other crystals with direct gaps over 1.2 eV, it missed the refractive index measured below the gap by 3% on average."}, "notes": ["In a magnet one shift for all transitions is crude, and those within an ion's own shell, which colour many such crystals, are missing. Its magnetic order, with its orbitals, has less symmetry than the given structure, and so adds to any difference between polarisations. Domains, or warmth, would average that part out.", "The onsets share the error of HSE06's gap. In our tests on 44 magnetic insulators of 3d metals, HSE06 missed the measured gap, mostly an edge of absorption, by 0.7 eV on average, and was usually too wide.", "The remaining notes are on the crystal's structure and ground state.", "r²SCAN can choose the wrong magnetic order, or give one to a crystal that really has none."], "caution": "Some of these results are doubtful; see the notes after them.", "structure": {"cell": {"a": 8.654}, "sites": [["Cs", "8c", 0.25, 0.25, 0.25], ["Na", "4a", 0, 0, 0], ["Cu", "4b", 0.5, 0.5, 0.5], ["F", "24e", 0.2786, 0, 0]], "relaxed_in": "r²SCAN", "starting_structure": "a calculated one from the Alexandria database"}, "values": {"refractive_index_at_long_wavelengths": 1.58, "electronic_permittivity": 2.5, "refractive_index_at_589_nm": 1.61, "abbe_number": 32, "onset_of_direct_absorption_at_1_per_μm_eV": 4.18, "onset_above_band_gap_eV": 0.12, "onset_of_direct_absorption_at_10_per_μm_eV": 4.64, "direct_absorption_at_589_nm_per_μm": 0, "efficiency_of_an_ideal_solar_cell_0.5_μm_thick_by_direct_absorption_percent": 0.0}, "ground_state": {"method": "r²SCAN", "program": "dft", "energy_above_hull_meV_per_atom": 0, "magnetic_order": "antiferromagnetic"}, "notes_on_the_results": {"notes": ["Every transition is moved up by 1.98 eV, which makes the least direct gap 4.12 eV, as in HSE06. The band gap in HSE06 is 4.06 eV, and without phonons nothing is absorbed between the two.", "The transition across r²SCAN's least direct gap is weak: its Kane energy 2|p|²/m is 0.03 eV, as a mean over polarisations. The first transition at that point whose mean Kane energy is 1 eV or more lies 2.21 eV higher.", "Some polarisation reaches 1 per μm at 4.13 eV, and at 4.21 eV all of them do, a spread of 0.08 eV. In between, the strongest absorption falls back to 2.0 per μm, at 4.20 eV.", "Up to 11 eV, the mean ε₂, smoothed by 0.1 eV, has peaks of 1.7 at 4.8 eV, 0.88 at 5.3 eV and 6.6 at 6.4 eV.", "The order of its spins splits polarisations that the given structure makes alike, so the spread of the onsets is unsure, and the birefringence may owe something to that order.", "The remaining notes are on the crystal's structure and ground state.", "Without a U, the gap in r²SCAN of a compound with moments on an open d shell can be several times too narrow."]}, "run_times": {"this_property": ["HSE06 single point (20 atoms, 32 k-points, spin-polarised): 16 s on 16 vCPUs (AMD EPYC).", "r²SCAN single point with independent-particle optics (20 atoms, 108 k-points, 155 bands, k·p interpolation between the k-points, spin-polarised): 3.2 min on 4 vCPUs (Intel Xeon).", "r²SCAN single point with independent-particle optics (20 atoms, 108 k-points, 1 k-point for the optics, 30 empty bands, spin-polarised): 21 s on 16 vCPUs (AMD EPYC).", "Together these used 23 vCPU-minutes."]}}